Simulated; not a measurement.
{"molecule": "IrI2", "what": "How iridium diiodide ionises, takes up an electron and breaks into ions, in the gas", "formula": "I2Ir", "about": "Each species is calculated as one molecule in vacuum, in its lowest form found. Molecules are chosen to fill series, and some have never been made.", "series": ["The ions of MI2, in the gas", "The ions of IrX2, in the gas", "The ions of IrOₙI2, in the gas", "The ions of IrIₙ, in the gas", "Ions by the loss of I from MI2, in the gas", "Ions by the loss of X from IrX2, in the gas", "Ions by the loss of I from IrOₙI2, in the gas", "Ions by the loss of I from IrIₙ, in the gas"], "method": {"program": "PySCF 2.15.1, with density fitting. Our own code converges most of its orbitals, by direct minimisation, moves the atoms, and does some of its sums in a faster order.", "structures": "Relaxed in ωB97X-D3(BJ) and def2-TZVP (def2-SVP on C and H past 12 atoms), with core potentials beyond Kr, and with diffuse s and p functions for an anion. Differences of its forces gave the harmonic vibrations. Hirshfeld's charges and spins rest on spherical, spin-restricted Hartree–Fock atoms in their ground configurations, with fractional fillings.", "search": "A neutral's shapes, conformers and spins were searched with the learned potential OrbMol-v2, and then with DFT. Each ion was relaxed in its likely spins, first in def2-SVP, from the neutral's structure, from forms that the potential proposed and, with up to 8 atoms, from stretched and bent ones. It's the lowest form that any start reached, even if its bonds changed. Other isomers weren't searched for, and may lie lower.", "energies": "Differences of single points on those structures, with all electrons and scalar relativity (X2C), in x2c-TZVPPall with diffuse s, p and d functions (on H, x2c-TZVPall with a diffuse s). Each electronic state is the lowest found in ωB97X-D3(BJ), and the other methods start from it. Open shells are unrestricted, and so is a singlet where that was found to lower it. The main method is ωB97M-V, whose VV10 term is added after convergence, and B2GP-PLYP is a double hybrid. Each species has the spin that is lowest in ωB97M-V, unless all three other functionals put another lower. PBE0, and r²SCAN more so, tend to spread a hole or an extra electron too widely, which makes such ions too stable. An anion counts only if it holds its electron, in ωB97M-V and at its own structure, since the energy of one that doesn't depends on the basis.", "CCSD(T)": "On BHandHLYP's determinant of the same state, in x2c-QZVPPall with diffuse s to f functions (on H, x2c-TZVPPall with diffuse s and p). The empty orbitals are cut to the natural ones with fillings over about 10⁻⁴, and MP2 adds the rest. The valence is correlated, with the outer core of groups 1 to 12 and the filled d shell of groups 13 and 14. It isn't extrapolated to a complete basis.", "shared_terms": "Every method's value includes the same spin–orbit shift, from two-component X2C with Boettger's screening, in a split-valence basis, with 30% exact and 70% non-collinear Slater exchange, whose spin part is scaled where a transition metal's spin would otherwise change. In tests that scaling itself lowered a state by up to 0.14 eV (2% of an ionisation energy), and which states had it isn't recorded. The shift can also miss much of a degenerate level's lowering, which matters most in small radicals of heavy metals. Adiabatic values and thresholds are for 0 K, with the same unscaled zero-point energies. Vertical ones have none. An affinity is positive where the anion lies below the neutral.", "neutrals_whose_search_was_refined_in_PBE0-D3(BJ)_in_dft": ["IrI2", "IrI"]}, "checks_against_measurements": ["On 24 measured vertical ionisation energies of transition metals' compounds (d⁰ and d¹⁰ halides and oxides, metallocenes and two carbonyls), ωB97M-V is off by a mean of 0.22 eV (2.3%), which passes the limit of 5% that was set beforehand, as do its trends. It had no case like this one, so this counts as unchecked.", "On 23 measured adiabatic ionisation energies of transition metals' compounds (small oxides, carbonyls, Cp compounds and three monofluorides), ωB97M-V is off by a mean of 0.22 eV (2.9%), which passes the limit of 5% that was set beforehand, as do its trends. It had no case like this one, so this counts as unchecked.", "On 36 measured adiabatic electron affinities of transition metals' compounds (mostly oxides and carbonyls, with only two halides), ωB97M-V is off by a mean of 0.20 eV (9.8%), which passes the limit of 12% that was set beforehand, as do its trends. It had no case like this one, so this counts as unchecked.", "On 14 measured vertical detachment energies (two thirds of them of metal halides' closed-shell anions), ωB97M-V is off by a mean of 0.13 eV (2.7%), but that is too few to judge. It gave no value for 1 more. Its mean signed error is -2.0%, and its largest is 0.22 eV. Its differences between related molecules are 17% off, and 5 of the 5 that are clearly not zero have the right sign. The other methods' mean errors are PBE0-D3(BJ) 11.1% on 14, r²SCAN-D4 15.0% on 14, B2GP-PLYP-D3(BJ) 5.4% on 14, CCSD(T) 1.2% on 14.", "On 16 measured thresholds of dissociative ionisation (of halomethanes, three hydrides and three carbonyls), ωB97M-V is off by a mean of 0.25 eV (2.1%), which passes the limit of 3% that was set beforehand, as do its trends. It had no case like this one, so this counts as unchecked.", "Vertical affinities and the other thresholds have no check of their own."], "check_of_the_search": "120 of these molecules, of up to 25 atoms, were drawn at random and calculated again from other starts, with twice the search. Of 63 main-group ones, 59 kept their ionisation energies and adiabatic affinity within 0.05 eV (about 0.5% of an ionisation energy), and in 1 a value changed by over 0.2 eV or only one search found the ion. Of 57 with a transition metal, 54 kept their ionisation energies and adiabatic affinity within 0.05 eV (about 0.5% of an ionisation energy), and in none a value changed by over 0.2 eV or only one search found the ion.", "check_in_a_second_code": "Psi4 1.11 repeated ωB97M-V's single points for 56 small molecules drawn at random, from its own first guess and with no search for the electronic state. Of 99 adiabatic ionisation energies and affinities, 88 agree within 0.02 eV (about 0.2% of an ionisation energy, or 1% of an affinity), and 9 differ by over 0.1 eV. In 8 of those Psi4's total energies are the higher, as they would be if it stopped in a higher state. The median difference is 0.3 meV. ", "doubts": ["ωB97X-D3(BJ)'s bonds from iodine to heavy atoms are often 1 to 2% shorter than PBE0-D3(BJ)'s, and probably too short and stiff. We estimate that this lowers every method's vertical affinity and detachment energy by about 0.05 eV for each iodine, and by up to 0.3 eV (10 to 17%) in SnI4.", "Some of these results are doubtful; see the notes after them."], "ionisation": {"vertical_ionisation_energy": {"eV": {"ωB97M-V": 9.23, "PBE0-D3(BJ)": 8.85, "r²SCAN-D4": 8.79, "B2GP-PLYP-D3(BJ)": 8.83, "CCSD(T)": 9.03}, "agreement": "They agree on its sign, and span 0.44 eV (5% of ωB97M-V's).", "of_which_eV": {"spin–orbit": -0.1}}, "adiabatic_ionisation_energy": {"eV": {"ωB97M-V": 9.14, "PBE0-D3(BJ)": 8.96, "r²SCAN-D4": 8.92, "B2GP-PLYP-D3(BJ)": 8.77, "CCSD(T)": 8.94}, "agreement": "They agree on its sign, and span 0.37 eV (4% of ωB97M-V's).", "of_which_eV": {"zero-point": 0.01, "spin–orbit": 0.0}}, "the_ion's_relaxation_from_the_neutral's_structure_in_ωB97M-V_eV": -0.19, "the_orbital_that_is_emptied_in_ωB97M-V": {"percent_on": {"Ir 5d": 58, "Ir 6s": 35, "I 5p": 7}, "rms_radius_Å": 1.4, "without_that_electron_it_is_a": "quintet"}}, "attachment": {"vertical_electron_affinity": {"eV": {"ωB97M-V": 3.24, "PBE0-D3(BJ)": 3.06, "r²SCAN-D4": 2.96, "B2GP-PLYP-D3(BJ)": 3.14, "CCSD(T)": 3.16}, "agreement": "They agree on its sign, and span 0.28 eV (9% of ωB97M-V's).", "of_which_eV": {"spin–orbit": 0.1}}, "adiabatic_electron_affinity": {"eV": {"ωB97M-V": 3.38, "PBE0-D3(BJ)": 3.16, "r²SCAN-D4": 3.05, "B2GP-PLYP-D3(BJ)": 3.26, "CCSD(T)": 3.26}, "agreement": "They agree on its sign, and span 0.33 eV (10% of ωB97M-V's).", "of_which_eV": {"zero-point": 0.0, "spin–orbit": 0.11}}, "anion's_vertical_detachment_energy": {"eV": {"ωB97M-V": 3.41, "PBE0-D3(BJ)": 3.21, "r²SCAN-D4": 3.09, "B2GP-PLYP-D3(BJ)": 3.32, "CCSD(T)": 3.3}, "agreement": "They agree on its sign, and span 0.32 eV (9% of ωB97M-V's).", "of_which_eV": {"spin–orbit": 0.1}}, "the_ion's_relaxation_from_the_neutral's_structure_in_ωB97M-V_eV": -0.13, "the_extra_electron's_orbital_in_the_relaxed_anion_in_ωB97M-V": {"percent_on": {"Ir 5d": 88, "I 5p": 11}, "rms_radius_Å": 1.5, "without_that_electron_it_is_a": "quartet"}}, "breaking": {"a_threshold_is": "The least energy that an electron has to bring, for two parts at rest in their lowest forms. An ion can appear later than that, since no barrier or rate of breaking is calculated, and attachment happens only at the molecule's resonances, which aren't calculated either. A negative threshold means that the step gives out energy. To break a bond into neutrals or an ion pair, an electron usually has to excite the molecule first, which can take several eV more than the energy given. Only the breaks that are listed were calculated, and another, such as one within a ligand or the loss of H2 or HX, may need less.", "breaks": [{"parts": [{"species": "IrI", "name": "iridium monoiodide", "spins": {"IrI": "triplet", "IrI⁺": "quartet", "IrI⁻": "quartet"}, "in_ωB97M-V_eV": {"adiabatic ionisation energy": 8.65, "adiabatic electron affinity": 1.87}}, {"species": "I", "name": "iodine atom", "spins": {"I": "doublet", "I⁺": "triplet", "I⁻": "singlet"}, "in_ωB97M-V_eV": {"adiabatic ionisation energy": 10.32, "adiabatic electron affinity": 2.92}}], "thresholds": [{"bond dissociation energy at 0 K": "IrI2 → IrI + I", "eV": {"ωB97M-V": 2.6, "PBE0-D3(BJ)": 2.89, "r²SCAN-D4": 3.04, "B2GP-PLYP-D3(BJ)": 2.8, "CCSD(T)": 2.77}, "agreement": "They agree on its sign, and span 0.44 eV (17% of ωB97M-V's).", "of_which_eV": {"zero-point": -0.02, "spin–orbit": -0.43}}, {"dissociative ionisation": "e⁻ + IrI2 → IrI⁺ + I + 2 e⁻", "eV": {"ωB97M-V": 11.25, "PBE0-D3(BJ)": 11.4, "r²SCAN-D4": 11.5, "B2GP-PLYP-D3(BJ)": 11.31, "CCSD(T)": 11.25}, "agreement": "They agree on its sign, and span 0.25 eV (2% of ωB97M-V's).", "of_which_eV": {"zero-point": -0.01, "spin–orbit": -0.31}, "dissociation_energy_of_IrI2⁺_into_these_in_ωB97M-V_eV": 2.1}, {"dissociative ionisation": "e⁻ + IrI2 → IrI + I⁺ + 2 e⁻", "eV": {"ωB97M-V": 12.92, "PBE0-D3(BJ)": 13.25, "r²SCAN-D4": 13.42, "B2GP-PLYP-D3(BJ)": 13.07, "CCSD(T)": 13.02}, "agreement": "They agree on its sign, and span 0.50 eV (4% of ωB97M-V's).", "of_which_eV": {"zero-point": -0.02, "spin–orbit": -0.64}, "dissociation_energy_of_IrI2⁺_into_these_in_ωB97M-V_eV": 3.77}, {"dissociative attachment": "e⁻ + IrI2 → IrI⁻ + I", "eV": {"ωB97M-V": 0.73, "PBE0-D3(BJ)": 0.95, "r²SCAN-D4": 1.0, "B2GP-PLYP-D3(BJ)": 0.87, "CCSD(T)": 0.74}, "agreement": "They agree on its sign, and span 0.27 eV (37% of ωB97M-V's).", "of_which_eV": {"zero-point": -0.02, "spin–orbit": -0.35}, "dissociation_energy_of_IrI2⁻_into_these_in_ωB97M-V_eV": 4.11}, {"dissociative attachment": "e⁻ + IrI2 → IrI + I⁻", "eV": {"ωB97M-V": -0.33, "PBE0-D3(BJ)": -0.08, "r²SCAN-D4": 0.03, "B2GP-PLYP-D3(BJ)": -0.11, "CCSD(T)": -0.17}, "agreement": "They leave its sign open, as one is within 0.05 eV of zero, and span 0.36 eV (109% of ωB97M-V's).", "of_which_eV": {"zero-point": -0.02, "spin–orbit": -0.12}, "dissociation_energy_of_IrI2⁻_into_these_in_ωB97M-V_eV": 3.05}, {"ion pair": "e⁻ + IrI2 → IrI⁺ + I⁻ + e⁻", "eV": {"ωB97M-V": 8.32, "PBE0-D3(BJ)": 8.43, "r²SCAN-D4": 8.49, "B2GP-PLYP-D3(BJ)": 8.4, "CCSD(T)": 8.31}, "agreement": "They agree on its sign, and span 0.18 eV (2% of ωB97M-V's).", "of_which_eV": {"zero-point": -0.01, "spin–orbit": 0.0}}]}], "notes": ["In ωB97M-V the lowest dissociative ionisation here is e⁻ + IrI2 → IrI⁺ + I + 2 e⁻, at 11.25 eV. It's the lowest in the other methods too.", "In ωB97M-V the lowest dissociative attachment here is e⁻ + IrI2 → IrI + I⁻, at -0.33 eV. It's the lowest in the other methods too."]}, "structures": [{"species": "IrI2", "spin": "quartet", "⟨S²⟩_in_ωB97M-V": 3.77, "spins_relaxed": ["doublet", "quartet"], "in_ωB97X-D3(BJ)": {"parts": [{"part": "Ir", "count": 1, "Hirshfeld_charge_e": 0.12, "Hirshfeld_spin": 2.27}, {"part": "I", "count": 2, "distances_Å": {"Ir–I": 2.475}, "Hirshfeld_charge_e": -0.06, "Hirshfeld_spin": 0.37}], "angles_degrees": {"I–Ir–I": [180]}, "zero_point_energy_eV": 0.032, "harmonic_wavenumbers_cm⁻¹": "31 32 191 261", "atoms_Å": "Ir 0.000 0.000 0.000; I 2.317 -0.203 0.846; I -2.317 0.203 -0.846"}}, {"species": "IrI2⁺", "spin": "triplet", "⟨S²⟩_in_ωB97M-V": 2.02, "spins_relaxed": ["singlet", "triplet", "quintet"], "electronic_energies_of_other_low_spins_over_this_one_eV": {"quintet": {"ωB97M-V": 0.11, "PBE0-D3(BJ)": -0.04, "r²SCAN-D4": -0.1, "B2GP-PLYP-D3(BJ)": 0.07}, "singlet": {"ωB97M-V": 0.21, "PBE0-D3(BJ)": 0.18, "r²SCAN-D4": 0.15, "B2GP-PLYP-D3(BJ)": 0.04, "note": "This is a mixture of spins (⟨S²⟩ is 0.98 in ωB97M-V), so the pure singlet's gap may differ much. It's probably about twice as large."}}, "starts_relaxed": {"by the learned potential": 52, "by DFT": 19}, "in_ωB97X-D3(BJ)": {"parts": [{"part": "Ir", "count": 1, "Hirshfeld_charge_e": 0.38, "Hirshfeld_spin": 1.34}, {"part": "I", "count": 2, "distances_Å": {"Ir–I": 2.397}, "Hirshfeld_charge_e": 0.31, "Hirshfeld_spin": 0.33}], "angles_degrees": {"I–Ir–I": [97]}, "zero_point_energy_eV": 0.037, "harmonic_wavenumbers_cm⁻¹": "59 266 275", "atoms_Å": "Ir 0.000 0.000 0.000; I 1.287 0.741 1.882; I -2.074 1.026 0.625"}}, {"species": "IrI2⁻", "spin": "triplet", "⟨S²⟩_in_ωB97M-V": 2.01, "spins_relaxed": ["singlet", "triplet"], "electronic_energies_of_other_low_spins_over_this_one_eV": {"singlet": {"ωB97M-V": 0.4, "PBE0-D3(BJ)": 0.38, "r²SCAN-D4": 0.44, "B2GP-PLYP-D3(BJ)": 0.42, "note": "This is a mixture of spins (⟨S²⟩ is 1.00 in ωB97M-V), so the pure singlet's gap may differ much. It's probably about twice as large."}}, "starts_relaxed": {"by the learned potential": 36, "by DFT": 13}, "in_ωB97X-D3(BJ)": {"parts": [{"part": "Ir", "count": 1, "Hirshfeld_charge_e": -0.21, "Hirshfeld_spin": 1.8}, {"part": "I", "count": 2, "distances_Å": {"Ir–I": 2.559}, "Hirshfeld_charge_e": -0.4, "Hirshfeld_spin": 0.1}], "angles_degrees": {"I–Ir–I": [180]}, "zero_point_energy_eV": 0.029, "harmonic_wavenumbers_cm⁻¹": "47 47 159 218", "atoms_Å": "Ir 0.000 0.000 0.000; I 2.393 -0.211 0.881; I -2.392 0.210 -0.885"}}], "notes_on_the_results": {"doubts": ["The spin–orbit shift, which is only rough for a transition metal's ions, is 0.64 eV for e⁻ + IrI2 → IrI + I⁺ + 2 e⁻ (and over 0.3 eV for 3 more thresholds).", "The methods disagree on the spin of IrI2⁺: the quintet is lower in PBE0-D3(BJ) and r²SCAN-D4, by up to 0.10 eV. The relaxed IrI2⁺ is taken as the triplet in every method.", "The doublet of IrI⁻ lies too close to its quartet to be sure of its spin."]}, "run_times": ["ωB97X-D3(BJ) relaxations of a neutral species, with its vibrations, and its single points in four functionals and with spin–orbit coupling, and its ions at that structure, its Hartree–Fock orbitals and its dipole in small fields, in PySCF (3 atoms): 847 s on 8 vCPUs (AMD EPYC).", "CCSD(T) in a quadruple-zeta basis, in PySCF, 9 runs (2 to 3 atoms): 117 to 916 s each on 8 vCPUs (AMD EPYC, Intel Xeon).", "search over the ions' shapes, conformers and spins, with the learned potential OrbMol-v2 (3 atoms): 31 s on 4 vCPUs (Intel Xeon).", "ωB97X-D3(BJ) relaxations of a cation, with its vibrations, and its single points in four functionals and with spin–orbit coupling, in PySCF (3 atoms): 1,073 s on 8 vCPUs (AMD EPYC).", "ωB97X-D3(BJ) relaxations of an anion, with its vibrations, and its single points in four functionals and with spin–orbit coupling, in PySCF (3 atoms): 1,192 s on 8 vCPUs (AMD EPYC).", "ωB97X-D3(BJ) relaxations of a neutral species, with its vibrations, and its single points in four functionals and with spin–orbit coupling, and its ions at that structure, its Hartree–Fock orbitals and its dipole in small fields, in PySCF, 2 runs (1 to 2 atoms): 43 to 704 s each on 4 vCPUs (AMD EPYC).", "ωB97X-D3(BJ) relaxations of a cation, with its vibrations, and its single points in four functionals and with spin–orbit coupling, in PySCF, 2 runs (1 to 2 atoms): 61 to 486 s each on 4 vCPUs (AMD EPYC).", "ωB97X-D3(BJ) relaxations of an anion, with its vibrations, and its single points in four functionals and with spin–orbit coupling, in PySCF, 2 runs (1 to 2 atoms): 39 to 489 s each on 4 vCPUs (AMD EPYC).", "CCSD(T) in a quadruple-zeta basis, in PySCF, 3 runs (1 atoms): 11 to 45 s each on 4 vCPUs (AMD EPYC)."]}